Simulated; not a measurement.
{"defect": "one of the stack's own Si–Si bonds", "place": "1.6 Å into the Si from interface 1, squeezed Si(001) under SiO₂", "stack": "SiO₂ on squeezed Si(001)", "series": ["one of the bonds at site 89 in a stack of SiO₂ on Si(001) (model 3), and in stacks of the same bonding, by the stack's biaxial strain", "the bonds between two cations or two anions in one stack, in a stack of SiO₂ on squeezed Si(001)"], "model": "The clean cell has 208 atoms and is 10.7 × 10.7 Å in the plane. It repeats 18 Å of Si and 12 Å of amorphous SiO₂, with no vacuum. In the plane the Si is squeezed by 1.5% from r²SCAN's lattice constant (a = 5.444 Å), and the oxide with it. The film is one small, fully bonded network of about 2.2 g/cm³, which stands in for the glass. The channel's atoms with one, two and three bonds to O number 2, 5 and 2 at interface 1, and 2, 5 and 0 at interface 2. The cell has the bonds of a model of SiO₂ on Si(001). That is one of 48 networks that were annealed by switching bonds under a model of springs, with six H atoms on chosen sorts of site. The learned potential PET-MAD relaxed the lowest, and r²SCAN chose among eight for a low energy, a clean gap, a small field in the channel and a usual density. The cell was aged until 47 anneals and pushes with PET-MAD proposed nothing that r²SCAN put 0.01 eV lower. r²SCAN then relaxed its atoms and its period. A real interface has many local structures, and this is only one. The disorder of so small a cell leaves a built-in field of about 0.5 V/nm in the film, in HSE06, which shifts its levels with depth.", "method": "Plane-wave PAW DFT in our DFT code, with waves that fade out about a cutoff of 510 eV and end at 561, the one k-point (¼, ¼, ¼) and 0.01 eV of Gaussian smearing. The meta-GGA r²SCAN and the screened hybrid HSE06 each relaxed all the atoms, at a fixed lattice. The learned potential PET-MAD, which knows no charge, relaxed 44 starts near this site and proposed 12 forms. Rough neutral single points, and then the relaxed states' orbitals, suggested which charges could be stable with the Fermi level between about -1.6 and 2.5 eV on HSE06's scale below. No charge past ±4 was tried, nor past ±2 in a cell that differs from the clean one only by an O atom or an added H. r²SCAN relaxed the likeliest forms, and some that were built by rule, with the charge +2, +1 or 0. In each charge that it held, it also relaxed any new form among the lowest two that another learned potential found from those forms and 32 or more distortions. That search had two rounds, whose starts and forms are counted together, repeats included. The second had more and other distortions, and handed up to twice as many forms to r²SCAN. HSE06 relaxed the lowest of them and further starts, with the charge 0. Each charge's lowest state was then solved again, in every functional, with a free spin and a search for lower electronic states. A charge counts only if it stays at the defect. Its periodic images are removed by this study's own solution of Komsa and Pasquarello's model, with a Gaussian charge and a fitted dipole between layers of calculated permittivity, lined up at the far atoms. As a check, HSE06 relaxed each state again in a cell of twice the area, without that search. A layer's band edges are calculated apart, in the same functional on a k-mesh, and lined up by the potential at its inner atoms. They are the bulk material's, and lack a thin layer's confinement, though a monolayer's are those of the lone sheet. A crystal's have r²SCAN's shift from spin–orbit coupling, which nothing else has, and a glass's lie in the tails of its bands. No energy has vibrations or temperature.", "known_errors": "Against 10 measured levels of dangling bonds at Si and SiC under SiO₂, HSE06 was 0.58 eV off on average (28% of the gap). That failed our check, as it did no better between like cases than predicting no change. On Si its +1/0 levels were on average 0.31 eV too low (28%), and its 0/−1 levels 0.13 eV too high (12%). On SiC those of a C adatom over a second-layer C, which may not be the measured centre, were 2.01 eV too high (62%). Against 46 measured levels of main-group defects in bulk crystals, placed in the middle of such stacks' channels, HSE06 gave a value for 43, and was 0.13 eV off on average (7% of the gap). That missed our marks, but beat predicting no change between like cases. Against 24 measured levels of transition metals placed likewise, HSE06 was 0.18 eV off on average (13% of the gap). That passed our check. Against 9 measured levels in insulators, which are less surely assigned, HSE06 gave a value for 7, and was 0.54 eV off on average (8% of the insulator's calculated gap), mostly too low. That missed our marks, but beat predicting no change between like cases. Against 36 measured valence offsets at insulators, HSE06 was 0.73 eV off on average (36% of their size), mostly too low. That missed our marks, but beat predicting no change between like cases. HSE06's isotropic hyperfine couplings were a median of 22% from 9 measured ones. That missed our marks, but beat predicting no change between like cases. A 4×4 k-mesh moved r²SCAN's formation energies of seven defects by up to 0.03 eV (about 1%) in a stack on Si that is 12 Å wide, and a Si vacancy's by 0.18 eV (about 5%) in one of 11 Å. The search for forms had one round unless the method says two, and it can miss a lower one, above all in a glass. After one round, a harder search put some charge over 0.1 eV lower in r²SCAN in 18 of 70 random defects, by 0.55 eV on average (19% of those formation energies) and up to 1.3. After two, a third round did so in 8 of 50 others, by 0.47 eV on average (23% of those formation energies) and up to 1.0. A state with fewer than two unpaired electrons had our DFT code's light search for lower electronic states, and its standard one lowered none of 180 such states. In 139 defects, VASP's r²SCAN levels on the same structures differed by 0.02 eV on average (0.8% of the first layer's HSE06 gap).", "notes": ["The clean stack has this site as it stands, so the formation energies are only those of charging or reshaping it.", "Other charges were tried only in r²SCAN, which gave none that HSE06 took up. This cell can't show a shallow level."], "conventions": "Edges, levels and orbitals count from each functional's own valence edge of Si, where that layer comes nearest to the defect. A formation energy has the Fermi level there. Atoms keep their numbers in the clean stack. The near atoms' places count from the defect's centre, with z across the layers. Each is at its periodic image nearest that, so a bond may cross the cell's edge. An IAO charge is an atom's charge in our DFT code's intrinsic atomic orbitals.", "the_site_in_the_clean_stack_in_HSE06": {"atoms": [{"atom": "Si89", "bonds_angstrom": ["O 1.637", "Si 2.304", "Si 2.328", "Si 2.329"], "bond_angles_degrees": [101.5, 103.8, 107.0, 111.1, 111.3, 120.8], "iao_charge": 0.47}, {"atom": "Si104", "bonds_angstrom": ["O 1.636", "O 1.640", "Si 2.298", "Si 2.328"], "bond_angles_degrees": [103.6, 105.9, 108.6, 108.8, 109.0, 120.7], "iao_charge": 1.03}]}, "band_edges_eV": {"HSE06": {"Si": {"valence": 0.0, "conduction": 0.95}, "amorphous SiO₂": {"valence": -3.54, "conduction": 3.93}}, "HISS": {"Si": {"valence": 0.0, "conduction": 1.23}, "amorphous SiO₂": {"valence": -4.04, "conduction": 4.5}}, "TASK": {"Si": {"valence": 0.0, "conduction": 0.8}, "amorphous SiO₂": {"valence": -3.37, "conduction": 5.13}}, "r²SCAN": {"Si": {"valence": 0.0, "conduction": 0.58}, "amorphous SiO₂": {"valence": -2.96, "conduction": 3.4}}, "G₀W₀ from HSE06, in the bulk crystal, on HSE06's scale, with no like correction to the defect's levels": {"known_error": "G₀W₀'s edges aren't shown to be better than the hybrids'. It has no vertex terms or vibrations, its gap of Si is 1.41 eV, or 26% over the 1.12 measured at room temperature, and a start from r²SCAN made seven crystals' gaps 6 to 15% narrower.", "Si": {"valence": -0.55, "conduction": 0.68}}}, "lowest held charges as the Fermi level rises through the gap of Si": {"HSE06": ["0"], "HISS": ["0"], "TASK": ["0"], "r²SCAN": ["0"]}, "charge_states": [{"charge": "0", "formation_energy_eV": {"HSE06": 0.0, "HISS": 0.0, "r²SCAN": 0.0}, "in_HSE06": {"net_spin_moment_mu_B": 0, "atoms": [{"atom": "Si89", "bonds_angstrom": {"O107": 1.637, "Si83": 2.304, "Si104": 2.328, "Si86": 2.329}, "bond_angles_degrees": [101.5, 103.8, 107.0, 111.1, 111.4, 120.8], "iao_charge": 0.47, "iao_charge_in_the_clean_stack": 0.47}, {"atom": "Si104", "bonds_angstrom": {"O196": 1.636, "O144": 1.64, "Si96": 2.299, "Si89": 2.328}, "bond_angles_degrees": [103.6, 105.9, 108.6, 108.7, 109.0, 120.7], "iao_charge": 1.03, "iao_charge_in_the_clean_stack": 1.03}], "distances_across_the_defect_angstrom": {"Si89–Si104": 2.33}, "largest_move_of_a_host_atom_angstrom": {"within 5 Å": 0.0, "beyond": 0.01}, "included_correction_for_periodic_images_eV": 0.0, "near_atoms_angstrom": {"Si104": [-0.73, -0.49, 0.76], "Si89": [0.73, 0.49, -0.76], "O144": [-1.78, 0.65, 1.29], "O107": [1.79, 1.49, -0.02], "O196": [-0.15, -1.23, 2.11], "Si96": [-1.87, -2.04, -0.5], "Si86": [-0.55, 1.92, -2.09], "Si83": [2.14, -0.8, -2.05], "O197": [0.98, 1.87, 2.43], "Si97": [1.53, 2.62, 1.11], "Si101": [-2.86, 1.77, 0.79], "Si94": [-1.76, 3.27, -0.63], "Si87": [-3.22, -0.72, -1.89], "Si131": [0.49, -2.53, 2.83], "Si78": [-1.91, 0.58, -3.36], "H106": [3.73, 0.34, 1.46], "Si75": [0.79, -2.13, -3.35], "Si103": [-3.19, -3.07, 1.16], "Si74": [3.54, 0.67, -3.24]}}, "change of HSE06's formation energy in a cell of twice the area, eV": 0.0, "higher_forms_without_the_electronic_search": {"HSE06": [{"eV_higher": 0.05, "net_spin_moment_mu_B": 0, "new_bonds_angstrom": {"Si89–Si96": 2.37, "Si103–Si104": 2.39}, "broken_bonds_angstrom": {"Si89–Si104": 3.51, "Si96–Si103": 3.67}}], "r²SCAN": [{"eV_higher": 0.1, "net_spin_moment_mu_B": 0, "new_bonds_angstrom": {"Si89–Si96": 2.37, "Si103–Si104": 2.39}, "broken_bonds_angstrom": {"Si89–Si104": 3.51, "Si96–Si103": 3.66}}]}}], "charges_tried_and_not_held": {"r²SCAN": {"+2": "a hole lay in the stack's own filled states, wholly or in part", "+1": "a hole lay in the stack's own filled states, wholly or in part"}}, "run_times": ["r²SCAN relaxation in our DFT code, 8 runs (208 atoms): 33 to 180 s each on 16 vCPUs (AMD EPYC, Intel Xeon).", "search of the defect's forms with the learned potential PET-MAD, 2 runs (208 atoms): 148 to 180 s each on 16 vCPUs (Intel Xeon).", "r²SCAN single point with a search for lower states in our DFT code, 2 runs (208 atoms): 86 to 108 s each on 16 vCPUs (AMD EPYC, Intel Xeon).", "r²SCAN rough single points on the proposed forms in our DFT code, 2 runs (208 atoms): 69 to 92 s each on 16 vCPUs (Intel Xeon).", "relaxations with a learned potential, and not DFT, 2 runs (208 atoms): 4 to 7 s each on one shared H100.", "HSE06 relaxation in our DFT code, 3 runs (208 atoms): 155 to 229 s each on 16 vCPUs (AMD EPYC).", "HSE06 single point with a search for lower states in our DFT code, 2 runs (208 atoms): 23 to 24 s each on one H200.", "HISS single point with a search for lower states in our DFT code (208 atoms): 885 s on 16 vCPUs (AMD EPYC).", "HISS single point with a search for lower states in our DFT code (208 atoms): 54 s on one H200.", "TASK single point with a search for lower states in our DFT code, 2 runs (208 atoms): 69 to 180 s each on 16 vCPUs (AMD EPYC, Intel Xeon).", "HSE06 relaxation in our DFT code (416 atoms): 33 s on one H200.", "HSE06 relaxation in our DFT code (416 atoms): 356 s on 32 vCPUs (AMD EPYC)."]}